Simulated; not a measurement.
{"formula": "BaPtSeO6", "space_group": "P312", "property": "electric field gradients and quadrupole couplings", "method": {"name": "r²SCAN", "program": "dft", "known_error": "In our tests on 74 crystals, 83 quadrupole couplings of various elements lay typically 10% from the measured ones, and within 25% four times in five, though small ones can be far off."}, "notes": ["The gradients are for atoms at rest. Vzz is the tensor's principal value of largest size. A coupling is the size of eQVzz/h, for the isotope's tabulated quadrupole moment Q (Stone, IAEA, INDC(NDS)-0833, 2021).", "Spin–orbit coupling is left out, which can move the gradients at and beside Pt. In our tests it moved some heavy elements' by next to nothing, and Bi's in Bi₂Se₃ by over half.", "The remaining notes are on the crystal's structure and ground state.", "In our tests on compounds of Rh, Ir, Pd, Pt or Au with oxygen or a halogen, the gap in r²SCAN was typically 30 to 50% narrower than HSE06's, which may itself be too wide.", "With spin–orbit coupling a gap in r²SCAN is usually too narrow, so it needn't be nearer the real one than the gap without."], "values": {"sites": {"Ba": {"Vzz_1e21_V_per_m2": -20.5, "asymmetry": 0.0, "isotope": "137Ba", "quadrupole_coupling_size_MHz": 117, "highest_NQR_line_MHz": 58.4}, "Pt": {"Vzz_1e21_V_per_m2": null}, "Se": {"Vzz_1e21_V_per_m2": 4.11, "asymmetry": 0.0}, "O": {"Vzz_1e21_V_per_m2": -15.2, "asymmetry": 0.73, "Vzz_axis": "at 90° to its shortest bond (to Se)", "isotope": "17O", "quadrupole_coupling_size_MHz": 9.39, "highest_NQR_line_MHz": 2.6}}}, "structure": {"cell": {"a": 5.087, "c": 5.807}, "sites": [["Ba", "1a", 0, 0, 0], ["Pt", "1d", "1/3", "2/3", 0.5], ["Se", "1f", "2/3", "1/3", 0.5], ["O", "6l", 0.3854, 0.027, 0.679]], "relaxed_in": "r²SCAN", "starting_structure": "a calculated one from the Alexandria database"}, "ground_state": {"method": "r²SCAN", "program": "dft", "energy_above_hull_meV_per_atom": 122, "magnetic_order": "none"}, "notes_on_the_results": {"notes": ["In 10²¹ V/m², Vzz comes out as +4.59 (asymmetry 0.00) at Pt. That isn't given as a value, since it's what is left of large parts that cancel, on which our codes have disagreed.", "By Löwdin's projections, O's p orbital along the axis of Vzz holds 1.88 electrons, and the two across it 1.51 each on average. These counts move charge from anions to cations, so they compare only between sites with like neighbours, and to about 0.03 electron. In our tests such counts followed large changes of a gradient, but not always those of about 10%."]}, "run_times": {"this_property": ["r²SCAN single point with electric field gradients (9 atoms, 448 k-points): 12 s on 4 vCPUs (AMD EPYC).", "r²SCAN single point (9 atoms, 448 k-points): 17 s on 4 vCPUs (AMD EPYC).", "Together these used 1.9 vCPU-minutes."]}}